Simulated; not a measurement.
{"material": "amorphous SiO₂/largely crystalline HfO₂ with an oxide layer of 75% B and 25% Nb", "family": "dipole layers between amorphous silica and largely crystalline hafnia", "design": {"dopant": "Nb", "codopant": "B", "share": 75}, "added_cations_1e14_per_cm2": {"B": 5.44, "Nb": 1.81}, "method": "Learned potentials made this structure. NEP89 quenched the two films, and PET-MAD relaxed them, and then, with every mass set to 25 u, melted the middle of the stack at 5000 K, held it at 3200 K for 4.5 ps, cooled it to 1400 K in 9 ps and then to 100 K, and relaxed it. r²SCAN at 500 eV (PAW, Γ point, dipole correction) then relaxed it for up to 12 steps, towards 0.12 eV/Å. Atoms tagged 0 stayed where the potentials put them, and those tagged 2 moved as one body. The undoped stacks' and crystalline oxides' values were calculated beforehand in the DFT code, with the same PAW files. A threshold shift is the vacuum step of a blank, which is the same stack with a layer of HfO₂, less this stack's.", "check_against_measurements": "This method missed its check: for six elements, differences between mean shifts were 0.32 V off, where 0.25 was allowed and predicting no change gives 0.44. That supports a large change's direction, and not its size. The other quantities are unchecked. No measured shift was compared for B. No measured shift was compared for Nb.", "limits": "There is no silicon channel, gate metal or fixed charge, and the layer was put at the interface by hand. The potentials have no explicit long-range electrostatics. PET-MAD's energies favour large dipoles more than r²SCAN's do, so it probably exaggerates differences between layers. The slab's free faces can set its gap. The melt's height is fixed by an assumed volume for each oxide, which the added thickness mostly repeats.", "note": "This is one small glass. Its step scatters from glass to glass by 0.6 to 1.2 V, depending on the layer, so only the mean of many is a prediction. A state's shares are as the DFT code divides it among the atoms, and another division would give other shares.", "zero_of_the_shifts": "The blank only adds HfO₂ to HfO₂, which should shift nothing, yet its vacuum step lies 0.26 ± 0.05 V from that of the stack with no layer, for an unknown cause. So the zero of these shifts is unsure by about that much, and those from the blank were mostly more negative than the measured ones. This layer's mean shift is negative from the blank and positive from the stack with no layer, so the calculation doesn't show which way it moves a threshold.", "threshold_shift_of_all_cells_V": {"mean": -0.099, "standard_error": 0.079, "cells": 126, "mean_from_the_stack_with_no_layer": 0.168}, "r2SCAN": {"vacuum_step_hafnia_less_silica_eV": -1.807, "slab_gap_eV": 3.602, "highest_filled_state_shares": {"O": 0.95, "Si": 0.0, "Hf": 0.04, "B": 0.0, "Nb": 0.0}, "lowest_empty_state_shares": {"O": 0.35, "Si": 0.0, "Hf": 0.1, "B": 0.01, "Nb": 0.54}, "threshold_shift_V": 0.424, "largest_force_left_eV_per_angstrom": 0.071, "dopants": {"B": {"effective_coordination_number": 2.8, "oxygen_bond_angstrom": 1.345, "share_of_its_oxygens_on_Si": 0.33, "share_of_its_oxygens_on_Hf": 0.33}, "Nb": {"effective_coordination_number": 4.52, "oxygen_bond_angstrom": 1.911, "share_of_its_oxygens_on_Si": 0.0, "share_of_its_oxygens_on_Hf": 0.78}}, "Si_O_Si_bridges": 44, "oxygens_on_one_Si": 8, "O_O_bonds": 0}, "structure_from_the_learned_potentials": {"cell_angstrom": [10.5, 10.5, 29.0], "elements": "O O O O O O O O Si O Si O O O Si O Si O O Si O Si O O Si Si Si O O O Si O O O Si O Si O O O Si O O O O O O O O Si Si Si Si O Si O O O O Si O O Si O Si O Si O O O Si Si Hf O O Hf Hf O O O O Hf O O O O O Hf O Hf O O O O Hf O O Hf O Hf O Hf O O O O O O Hf O O O O Hf Hf Hf O Hf O O Hf O O O Hf O Hf O O O Hf Hf O O Hf O Hf O O O Hf O Hf O O O B O O O B O B B Nb O B O O O Nb B O O O O", "tags": "0010101011011011001010000001111001010101011010001010001011110011101010112121222212122121111211212112121222112222121121221121221221221121111212111111111111111111111111", "positions_angstrom": [[5.346, 7.885, 5.615], [6.791, 5.822, 6.016], [8.269, 9.47, 9.934], [0.037, 2.566, 6.831], [7.223, 4.574, 13.461], [3.437, 4.273, 8.25], [1.03, 5.671, 11.403], [1.665, 0.792, 5.863], [3.022, 9.164, 11.01], [7.603, 1.441, 10.666], [1.586, 2.216, 6.625], [7.372, 5.296, 10.058], [1.822, 10.041, 10.336], [2.336, 8.826, 7.361], [8.362, 0.533, 9.532], [1.592, 3.422, 9.947], [7.77, 0.373, 6.464], [4.191, 5.452, 5.992], [7.535, 1.956, 13.375], [1.474, 7.513, 7.838], [5.547, 0.773, 12.042], [8.383, 5.905, 6.285], [7.542, 0.557, 8.059], [5.347, 9.317, 7.811], [9.937, 8.491, 6.075], [5.214, 8.133, 8.926], [2.143, 9.734, 6.0], [0.214, 3.455, 12.282], [8.946, 8.977, 17.252], [4.011, 8.706, 9.825], [0.492, 0.169, 11.032], [5.153, 6.782, 8.011], [8.458, 3.424, 8.15], [2.818, 3.192, 12.461], [2.932, 2.97, 9.065], [3.579, 10.04, 12.224], [5.375, 6.476, 6.414], [8.34, 7.437, 11.557], [8.534, 5.994, 7.91], [2.575, 7.76, 11.703], [9.028, 3.075, 6.652], [7.821, 9.998, 12.459], [9.782, 4.565, 9.955], [8.937, 9.77, 6.165], [3.507, 5.348, 10.891], [9.098, 7.178, 5.538], [3.725, 9.862, 5.559], [1.899, 6.135, 7.058], [9.996, 0.85, 9.87], [8.52, 4.809, 9.021], [7.056, 6.653, 10.917], [2.922, 4.879, 6.819], [5.168, 9.394, 6.183], [10.449, 7.977, 7.53], [8.652, 9.023, 11.455], [0.84, 8.941, 5.296], [6.33, 7.757, 10.005], [1.034, 1.109, 12.273], [10.212, 9.392, 11.685], [1.4, 2.55, 12.965], [6.382, 10.398, 5.75], [2.355, 1.893, 8.011], [2.284, 6.455, 10.809], [4.062, 2.766, 10.199], [7.138, 0.949, 12.169], [8.192, 1.866, 5.956], [3.9, 3.843, 11.45], [2.261, 3.598, 6.027], [1.828, 7.066, 9.353], [8.988, 4.465, 5.801], [0.523, 4.229, 10.887], [7.432, 3.234, 14.372], [3.872, 2.309, 23.279], [9.301, 2.552, 18.361], [2.583, 4.062, 23.649], [1.611, 8.688, 16.212], [1.207, 4.061, 22.179], [0.084, 9.311, 21.882], [7.864, 5.804, 21.688], [7.859, 9.306, 21.688], [6.104, 6.139, 12.114], [3.869, 9.309, 23.279], [1.23, 7.558, 20.03], [5.338, 5.81, 21.881], [5.023, 7.559, 23.7], [6.948, 4.019, 20.04], [2.611, 9.309, 21.696], [7.559, 5.8, 19.295], [3.941, 7.807, 20.064], [9.316, 4.026, 17.058], [8.775, 3.419, 15.274], [7.829, 7.558, 23.64], [4.107, 3.855, 20.054], [7.491, 4.846, 17.405], [1.206, 7.562, 22.181], [2.77, 5.834, 18.398], [2.578, 0.559, 23.65], [0.116, 0.839, 18.395], [1.223, 9.681, 17.955], [3.874, 5.809, 23.277], [1.567, 2.641, 14.605], [6.458, 4.06, 22.174], [1.413, 0.653, 20.067], [10.269, 7.562, 23.704], [5.025, 4.06, 23.701], [2.581, 7.562, 23.652], [1.533, 2.187, 17.845], [1.377, 4.041, 20.003], [9.117, 9.309, 23.272], [2.614, 5.813, 21.695], [0.087, 2.311, 21.883], [5.333, 9.311, 21.884], [5.364, 5.75, 18.305], [9.119, 2.31, 23.272], [5.561, 3.881, 17.136], [2.251, 3.352, 16.346], [5.02, 0.56, 23.703], [2.773, 2.489, 19.564], [7.827, 0.562, 23.637], [10.268, 0.56, 23.701], [2.586, 9.139, 19.547], [6.514, 0.57, 20.055], [7.83, 4.062, 23.649], [6.645, 7.492, 20.083], [6.45, 0.561, 22.171], [7.861, 2.318, 21.688], [7.634, 9.258, 19.506], [0.09, 5.812, 21.888], [10.272, 4.059, 23.703], [9.719, 0.583, 16.59], [1.204, 0.561, 22.179], [9.119, 5.808, 23.274], [0.169, 7.236, 17.467], [6.463, 2.149, 18.017], [6.453, 7.561, 22.171], [4.365, 0.799, 14.072], [4.136, 5.855, 19.956], [3.315, 8.317, 17.603], [8.989, 0.324, 19.542], [2.612, 2.307, 21.697], [0.824, 5.813, 19.039], [5.335, 2.311, 21.883], [7.778, 2.135, 19.618], [0.782, 4.574, 16.971], [5.29, 3.91, 12.269], [5.63, 8.787, 13.947], [9.642, 9.784, 16.285], [3.846, 4.693, 16.19], [5.418, 7.095, 15.805], [6.177, 3.206, 15.42], [3.879, 0.135, 15.143], [3.82, 0.435, 19.245], [4.514, 0.328, 12.788], [9.557, 7.894, 17.861], [5.249, 0.605, 18.032], [2.759, 9.898, 15.197], [6.202, 4.868, 12.616], [6.292, 9.579, 18.032], [9.446, 5.134, 18.949], [10.382, 9.139, 15.367], [3.782, 6.635, 16.836], [5.552, 7.941, 14.823], [8.858, 7.598, 19.019], [4.583, 0.341, 16.335], [3.939, 2.658, 17.66], [2.453, 6.914, 15.624]]}, "structure_after_r2SCAN": {"cell_angstrom": [10.5, 10.5, 29.0], "elements": "O O O O O O O O Si O Si O O O Si O Si O O Si O Si O O Si Si Si O O O Si O O O Si O Si O O O Si O O O O O O O O Si Si Si Si O Si O O O O Si O O Si O Si O Si O O O Si Si Hf O O Hf Hf O O O O Hf O O O O O Hf O Hf O O O O Hf O O Hf O Hf O Hf O O O O O O Hf O O O O Hf Hf Hf O Hf O O Hf O O O Hf O Hf O O O Hf Hf O O Hf O Hf O O O Hf O Hf O O O B O O O B O B B Nb O B O O O Nb B O O O O", "tags": "0010101011011011001010000001111001010101011010001010001011110011101010112121222212122121111211212112121222112222121121221121221221221121111212111111111111111111111111", "positions_angstrom": [[5.346, 7.885, 5.615], [6.791, 5.822, 6.016], [8.303, 9.332, 9.806], [0.037, 2.566, 6.831], [7.242, 4.38, 13.332], [3.437, 4.273, 8.25], [1.028, 5.606, 11.464], [1.665, 0.792, 5.863], [2.922, 9.079, 10.898], [7.489, 1.243, 10.586], [1.586, 2.216, 6.625], [7.303, 5.219, 10.012], [1.681, 9.848, 10.181], [2.336, 8.826, 7.361], [8.339, 0.418, 9.479], [1.569, 3.431, 9.912], [7.77, 0.373, 6.464], [4.191, 5.452, 5.992], [7.605, 1.718, 13.19], [1.474, 7.513, 7.838], [5.428, 0.781, 12.092], [8.383, 5.905, 6.285], [7.542, 0.557, 8.059], [5.347, 9.317, 7.811], [9.937, 8.491, 6.075], [5.214, 8.133, 8.926], [2.143, 9.734, 6.0], [0.122, 3.341, 12.186], [8.64, 8.404, 16.753], [3.95, 8.641, 9.756], [0.418, 0.054, 10.91], [5.153, 6.782, 8.011], [8.458, 3.424, 8.15], [2.72, 3.143, 12.439], [2.932, 2.97, 9.065], [3.469, 10.048, 12.019], [5.375, 6.476, 6.414], [8.363, 7.284, 11.455], [8.534, 5.994, 7.91], [2.549, 7.71, 11.69], [9.028, 3.075, 6.652], [7.594, 9.738, 12.293], [9.782, 4.64, 9.948], [8.937, 9.77, 6.165], [3.479, 5.306, 10.894], [9.098, 7.178, 5.538], [3.725, 9.862, 5.559], [1.899, 6.135, 7.058], [9.94, 0.781, 9.785], [8.52, 4.809, 9.021], [7.014, 6.563, 10.89], [2.922, 4.879, 6.819], [5.168, 9.394, 6.183], [10.449, 7.977, 7.53], [8.595, 8.878, 11.347], [0.84, 8.941, 5.296], [6.275, 7.727, 10.058], [1.037, 1.009, 12.067], [10.106, 9.358, 11.663], [1.308, 2.414, 12.819], [6.382, 10.398, 5.75], [2.355, 1.893, 8.011], [2.248, 6.398, 10.808], [4.029, 2.735, 10.216], [7.022, 0.742, 12.064], [8.192, 1.866, 5.956], [3.832, 3.802, 11.465], [2.261, 3.598, 6.027], [1.77, 7.016, 9.361], [8.988, 4.465, 5.801], [0.497, 4.205, 10.866], [7.4, 2.978, 14.16], [3.552, 1.728, 22.938], [9.049, 1.999, 18.082], [2.263, 3.481, 23.308], [1.359, 8.152, 15.799], [0.887, 3.48, 21.838], [-0.235, 8.73, 21.541], [7.544, 5.223, 21.347], [7.539, 8.725, 21.347], [6.105, 6.048, 12.118], [3.549, 8.728, 22.938], [0.916, 7.03, 19.681], [5.018, 5.229, 21.54], [4.703, 6.978, 23.359], [6.646, 3.431, 19.696], [2.291, 8.728, 21.355], [7.29, 5.25, 19.007], [3.625, 7.249, 19.731], [9.13, 3.545, 16.869], [8.747, 3.097, 15.039], [7.509, 6.977, 23.299], [3.8, 3.312, 19.795], [7.279, 4.309, 17.141], [0.886, 6.981, 21.84], [2.543, 5.29, 18.048], [2.258, -0.022, 23.31], [-0.164, 0.271, 18.013], [0.967, 9.134, 17.549], [3.555, 5.228, 22.936], [1.378, 2.322, 14.443], [6.138, 3.48, 21.833], [1.078, 0.05, 19.722], [9.949, 6.981, 23.363], [4.705, 3.479, 23.36], [2.261, 6.981, 23.311], [1.259, 1.648, 17.528], [1.09, 3.485, 19.672], [8.797, 8.728, 22.931], [2.294, 5.232, 21.354], [-0.233, 1.73, 21.542], [5.013, 8.73, 21.543], [5.14, 5.204, 18.005], [8.799, 1.729, 22.931], [5.375, 3.367, 16.851], [2.067, 2.934, 16.163], [4.701, -0.021, 23.362], [2.488, 1.939, 19.255], [7.508, -0.019, 23.296], [9.948, -0.021, 23.36], [2.272, 8.582, 19.191], [6.207, 0.003, 19.713], [7.51, 3.482, 23.308], [6.336, 6.926, 19.766], [6.13, -0.02, 21.83], [7.541, 1.737, 21.348], [7.322, 8.677, 19.164], [-0.23, 5.231, 21.547], [9.952, 3.478, 23.362], [9.45, 0.031, 16.214], [0.884, -0.02, 21.838], [8.799, 5.227, 22.934], [-0.125, 6.698, 17.105], [6.195, 1.566, 17.676], [6.133, 6.98, 21.83], [4.036, 0.631, 14.009], [3.871, 5.304, 19.615], [3.042, 7.777, 17.267], [8.679, -0.276, 19.143], [2.293, 1.726, 21.356], [0.581, 5.276, 18.699], [5.015, 1.73, 21.542], [7.494, 1.561, 19.272], [0.576, 4.126, 16.801], [5.195, 3.859, 12.316], [5.478, 8.732, 14.037], [9.375, 9.237, 15.86], [3.705, 4.204, 15.878], [5.19, 6.694, 15.497], [6.106, 2.837, 15.138], [3.573, -0.278, 14.911], [3.527, -0.098, 18.99], [4.335, 0.294, 12.71], [9.228, 7.339, 17.404], [4.974, 0.032, 17.792], [2.526, 9.386, 14.814], [6.177, 4.762, 12.587], [5.97, 8.981, 17.709], [9.197, 4.623, 18.739], [10.155, 8.62, 14.944], [3.559, 6.129, 16.479], [5.368, 7.727, 14.726], [8.471, 7.047, 18.538], [4.197, -0.169, 16.154], [3.679, 2.202, 17.409], [2.234, 6.372, 15.259]]}, "run_times": ["melt and quench of 2 cells with the learned potential PET-MAD, 64 runs (166 atoms): 2,622 to 7,358 s each on 4 vCPUs (AMD EPYC, Intel Xeon).", "r²SCAN relaxation, 128 runs (166 atoms): 108 to 1,376 s each on 16 vCPUs (AMD EPYC, Intel Xeon).", "HSE06 single point, 4 runs (166 atoms): 600 to 848 s each on 16 vCPUs (AMD EPYC, Intel Xeon)."]}